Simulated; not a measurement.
{"formula": "C9H13NO5", "space_group": "P-1", "property": "refractive index and optical absorption", "method": {"name": "r²SCAN+rVV10 by independent particles, moved to HSE06's gap, without excitons, local fields, phonons or spin–orbit coupling", "program": "dft", "known_error": "In our tests on three crystals of molecules or rare-gas atoms the refractive index was 6 to 9% too high, partly because their relaxed cells are denser than the measured ones."}, "notes": ["Local fields, which are strong in a molecule or a molecular ion, would lower the index most along its bonds, and can halve the birefringence, though they hardly changed a carbonate's.", "The onsets rest on HSE06's gap, which is too narrow in such crystals, and leave out excitons, which lower a real edge and so take back much of that error, or reverse it. In our two tests, that gap lay 0.3 and 0.4 eV above the measured edge of absorption.", "Coordinates of k are in the reciprocal axes of the conventional cell.", "The remaining notes are on the crystal's structure and ground state.", "In a crystal of molecules, the gap in r²SCAN+rVV10 was typically 35 to 45% narrower than by G₀W₀ in our tests."], "structure": {"cell": {"a": 6.296, "b": 7.586, "c": 11.56, "alpha": 97.83, "beta": 100.74, "gamma": 113.51}, "sites": [["C", "2i", -0.0034, 0.3703, 0.2815], ["C", "2i", 0.0198, 0.3228, 0.6459], ["C", "2i", 0.0878, 0.6369, 0.1686], ["C", "2i", 0.1287, 0.4736, 0.2028], ["C", "2i", 0.2035, 0.2693, 0.6038], ["C", "2i", 0.2321, 0.8017, 0.4352], ["C", "2i", 0.2596, 0.4117, 0.1358], ["C", "2i", 0.3183, 0.1051, 0.9603], ["C", "2i", 0.3611, 0.1783, 0.2427], ["H", "2i", 0.1643, 0.1175, 0.6093], ["H", "2i", 0.1744, 0.1392, 0.9174], ["H", "2i", 0.1949, 0.2814, 0.5102], ["H", "2i", 0.2359, 0.7836, 0.5274], ["H", "2i", 0.196, 0.0438, 0.2253], ["H", "2i", 0.2474, 0.9643, 0.9864], ["H", "2i", 0.2805, 0.9564, 0.4346], ["H", "2i", 0.3032, 0.4851, 0.0632], ["H", "2i", 0.3623, 0.7603, 0.4036], ["H", "2i", 0.3822, 0.3674, 0.6621], ["H", "2i", 0.3901, 0.274, 0.3291], ["H", "2i", 0.4325, 0.1045, 0.9005], ["H", "2i", 0.486, 0.8554, 0.7556], ["O", "2i", 0.0331, 0.2929, 0.7661], ["O", "2i", 0.0551, 0.8003, 0.7118], ["O", "2i", 0.0929, 0.5291, 0.6502], ["O", "2i", 0.1435, 0.7115, 0.0857], ["O", "2i", 0.4773, 0.2636, 0.0649], ["N", "2i", 0.3501, 0.2848, 0.1482]], "relaxed_in": "r²SCAN+rVV10", "starting_structure": "a measured one from the Crystallography Open Database"}, "values": {"refractive_index_at_long_wavelengths": 1.66, "electronic_permittivity": 2.74, "refractive_index_at_589_nm": 1.69, "refractive_index_at_589_nm_by_polarisation": {"at 55° from a": 1.51, "at 33° from c": 1.71, "at 37° from b": 1.83}, "birefringence_at_long_wavelengths": 0.269, "birefringence_at_589_nm": 0.312, "abbe_number": 27, "onset_of_direct_absorption_at_1_per_μm_eV": 4.52, "onset_above_band_gap_eV": 0.12, "onset_of_direct_absorption_at_10_per_μm_eV": 4.56, "direct_absorption_at_589_nm_per_μm": 0, "efficiency_of_an_ideal_solar_cell_0.5_μm_thick_by_direct_absorption_percent": 0.0}, "ground_state": {"method": "r²SCAN+rVV10", "program": "dft", "energy_above_hull_meV_per_atom": 268, "magnetic_order": "none"}, "notes_on_the_results": {"notes": ["Every transition is moved up by 0.88 eV, which makes the least direct gap 4.43 eV, as in HSE06. The band gap in HSE06 is 4.40 eV, and without phonons nothing is absorbed between the two.", "The transition across r²SCAN+rVV10's least direct gap, at the zone-boundary point k = (0, 0.5, 0), is forbidden or nearly so: its Kane energy 2|p|²/m is under 0.01 eV. The first transition at that point whose mean Kane energy is 1 eV or more lies 0.18 eV higher.", "Some polarisation reaches 1 per μm at 4.47 eV, and each has done so by 5.51 eV. But they don't all reach it at once until 5.72 eV.", "Up to 11 eV, the mean ε₂, smoothed by 0.1 eV, has peaks of 4.8 at 4.7 eV, 2.6 at 5.7 eV, 1.0 at 6.4 eV and 1.5 at 7.5 eV.", "The remaining notes are on the crystal's structure and ground state.", "Its volume ends 7% smaller than in the measured structure from which it began. The calculation leaves out thermal and zero-point expansion."]}, "run_times": {"this_property": ["HSE06 single point with band energies (56 atoms, 18 k-points, bands at 7 k-points): 44 s on 16 vCPUs (Intel Xeon).", "r²SCAN+rVV10 single point with independent-particle optics (56 atoms, 40 k-points, 209 bands, k·p interpolation between the k-points): 27 s on 16 vCPUs (AMD EPYC).", "r²SCAN+rVV10 single point with independent-particle optics (56 atoms, 40 k-points, 1 k-point for the optics, 81 empty bands): 20 s on 16 vCPUs (AMD EPYC).", "Together these used 24 vCPU-minutes."]}}